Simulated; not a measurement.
{"series": "The ions of Si(NMe2)₄₋ₙ(OMe)ₙ, in the gas", "what_changes": "the number of NMe2 ligands that OMe replaces, n", "about": "These values are gathered from the members' own records, and the series may have further members that aren't given here. A pair of members is compared in the methods that have both. The methods disagree on it if two put it in opposite orders, each by more than any stated margin, and it's otherwise too close to tell if one is within that margin. Signs are counted likewise. A percentage is null where the mean size is within the margin. Agreement between methods doesn't show that they're right.", "quantities": [{"quantity": "the vertical ionisation energy, in eV", "methods_and_checks": ["Single points in PySCF, in a triple-zeta basis with diffuse functions (quadruple zeta for CCSD(T)), on ωB97X-D3(BJ) structures, with a shared spin–orbit shift and, unless the value is vertical, zero-point energy. A member may never have been made. The check that follows covers only the members that are marked as within it. On 58 measured vertical ionisation energies of main-group molecules (all closed-shell, and mostly halides, hydrides and organics), ωB97M-V is off by a mean of 0.14 eV (1.3%), which passes the limit of 3% that was set beforehand, as do its trends."], "members": [{"member": "Si(NMe2)4", "ωB97M-V": 7.78, "PBE0-D3(BJ)": 7.23, "r²SCAN-D4": 6.87, "B2GP-PLYP-D3(BJ)": 7.41}, {"member": "Si(NMe2)3(OMe)", "ωB97M-V": 7.93, "PBE0-D3(BJ)": 7.45, "r²SCAN-D4": 7.12, "B2GP-PLYP-D3(BJ)": 7.96}, {"member": "Si(NMe2)(OMe)3", "ωB97M-V": 8.43, "PBE0-D3(BJ)": 8.22, "r²SCAN-D4": 8.04, "B2GP-PLYP-D3(BJ)": 8.41}, {"member": "Si(OMe)4", "ωB97M-V": 10.44, "PBE0-D3(BJ)": 9.88, "r²SCAN-D4": 9.4, "B2GP-PLYP-D3(BJ)": 10.26, "CCSD(T)": 10.69}], "agreement": {"margin": 0.05, "all methods": {"on_each_member's_sign": {"agree": 4, "disagree": 0}, "on_each_pair's_order": {"agree": 6, "disagree": 0}}, "PBE0-D3(BJ) against ωB97M-V": {"on_each_member's_sign": {"agree": 4, "disagree": 0}, "on_each_pair's_order": {"agree": 6, "disagree": 0}, "mean_difference": -0.45, "mean_absolute_difference_as_percent_of_the_mean_size": 5.2, "mean_absolute_difference_in_changes_between_members_as_percent_of_their_mean_size": 13.2}, "r²SCAN-D4 against ωB97M-V": {"on_each_member's_sign": {"agree": 4, "disagree": 0}, "on_each_pair's_order": {"agree": 6, "disagree": 0}, "mean_difference": -0.787, "mean_absolute_difference_as_percent_of_the_mean_size": 9.1, "mean_absolute_difference_in_changes_between_members_as_percent_of_their_mean_size": 24.2}, "B2GP-PLYP-D3(BJ) against ωB97M-V": {"on_each_member's_sign": {"agree": 4, "disagree": 0}, "on_each_pair's_order": {"agree": 6, "disagree": 0}, "mean_difference": -0.135, "mean_absolute_difference_as_percent_of_the_mean_size": 1.7, "mean_absolute_difference_in_changes_between_members_as_percent_of_their_mean_size": 16.0}}}, {"quantity": "the adiabatic ionisation energy, in eV", "methods_and_checks": ["Single points in PySCF, in a triple-zeta basis with diffuse functions (quadruple zeta for CCSD(T)), on ωB97X-D3(BJ) structures, with a shared spin–orbit shift and, unless the value is vertical, zero-point energy. A member may never have been made. Each ion has the lowest form that any start reached. Other isomers weren't searched for, and may lie lower. The check that follows covers only the members that are marked as within it. On 34 measured adiabatic ionisation energies of main-group molecules (mostly small hydrides, halides and alkyls, and none of Ga, In, Sn or Zn), ωB97M-V is off by a mean of 0.16 eV (1.6%), which passes the limit of 3% that was set beforehand, as do its trends."], "members": [{"member": "Si(NMe2)4", "ωB97M-V": 7.28, "PBE0-D3(BJ)": 6.97, "r²SCAN-D4": 6.76, "B2GP-PLYP-D3(BJ)": 7.11}, {"member": "Si(NMe2)3(OMe)", "ωB97M-V": 7.31, "PBE0-D3(BJ)": 6.99, "r²SCAN-D4": 6.78, "B2GP-PLYP-D3(BJ)": 7.21}, {"member": "Si(NMe2)(OMe)3", "ωB97M-V": 7.69, "PBE0-D3(BJ)": 7.53, "r²SCAN-D4": 7.4, "B2GP-PLYP-D3(BJ)": 7.64}, {"member": "Si(OMe)4", "ωB97M-V": 9.63, "PBE0-D3(BJ)": 9.3, "r²SCAN-D4": 9.02, "B2GP-PLYP-D3(BJ)": 9.6, "CCSD(T)": 9.82}], "agreement": {"margin": 0.05, "all methods": {"on_each_member's_sign": {"agree": 4, "disagree": 0}, "on_each_pair's_order": {"agree": 5, "disagree": 0, "too_close_to_tell": 1}}, "PBE0-D3(BJ) against ωB97M-V": {"on_each_member's_sign": {"agree": 4, "disagree": 0}, "on_each_pair's_order": {"agree": 5, "disagree": 0, "too_close_to_tell": 1}, "mean_difference": -0.28, "mean_absolute_difference_as_percent_of_the_mean_size": 3.5, "mean_absolute_difference_in_changes_between_members_as_percent_of_their_mean_size": 7.0}, "r²SCAN-D4 against ωB97M-V": {"on_each_member's_sign": {"agree": 4, "disagree": 0}, "on_each_pair's_order": {"agree": 5, "disagree": 0, "too_close_to_tell": 1}, "mean_difference": -0.488, "mean_absolute_difference_as_percent_of_the_mean_size": 6.1, "mean_absolute_difference_in_changes_between_members_as_percent_of_their_mean_size": 13.1}, "B2GP-PLYP-D3(BJ) against ωB97M-V": {"on_each_member's_sign": {"agree": 4, "disagree": 0}, "on_each_pair's_order": {"agree": 5, "disagree": 0, "too_close_to_tell": 1}, "mean_difference": -0.0875, "mean_absolute_difference_as_percent_of_the_mean_size": 1.1, "mean_absolute_difference_in_changes_between_members_as_percent_of_their_mean_size": 6.3}}}, {"quantity": "the peak of the total cross section for ionisation by electrons, in Å²", "methods_and_checks": ["The binary-encounter-Bethe (BEB) model, on PySCF's Hartree–Fock orbitals with its threshold moved to DFT's ionisation energy, or on G₀W₀'s levels from ωB97X-D3(BJ). Both have core potentials beyond Ne. On 13 measured peak cross sections of main-group molecules (etchants, CO2 and halides of Si, Ga, Ge and Sn), BEB on Hartree–Fock's levels is off by a mean of 1.54 Å² (20.6%), and it misses the limits that were set beforehand (20% in values, 50% in their differences, and 85% of those with the right sign). On those 13, BEB on G₀W₀'s levels is off by 22.7%, and misses the limits too. On 7 more (alcohols, oxides of nitrogen and C2H2), which are too few to judge, the two are off by 12.5% and 20.6%, or 16.1% and 19.5% with a rough value for SiMe4."], "members": [{"member": "Si(NMe2)4", "BEB on Hartree–Fock's levels": 33.5, "BEB on G₀W₀'s levels": 38.3}, {"member": "Si(NMe2)3(OMe)", "BEB on Hartree–Fock's levels": 29.7, "BEB on G₀W₀'s levels": 34.0}, {"member": "Si(NMe2)(OMe)3", "BEB on Hartree–Fock's levels": 22.5, "BEB on G₀W₀'s levels": 25.5}, {"member": "Si(OMe)4", "BEB on Hartree–Fock's levels": 19.1, "BEB on G₀W₀'s levels": 21.5}], "agreement": {"BEB on G₀W₀'s levels against BEB on Hartree–Fock's levels": {"on_each_member's_sign": {"agree": 4, "disagree": 0}, "on_each_pair's_order": {"agree": 6, "disagree": 0}, "mean_difference": 3.62, "mean_absolute_difference_as_percent_of_the_mean_size": 13.8, "mean_absolute_difference_in_changes_between_members_as_percent_of_their_mean_size": 16.9}}}, {"quantity": "the mean static electronic polarisability, in Å³", "methods_and_checks": ["ωB97M-V without its VV10 term, in PySCF, with all electrons in x2c-TZVPPall and diffuse functions. The polarisability is the electronic part alone, from the dipole in small static fields. The check that follows covers only the members that are marked as within it. On 16 measured polarisabilities (of hydrides, halides, three metallocenes and OsO4), ωB97M-V is off by a mean of 0.31 Å³ (3.6%), which passes the limit of 6% that was set beforehand, as do its trends."], "members": [{"member": "Si(NMe2)4", "ωB97M-V": 23.6}, {"member": "Si(NMe2)3(OMe)", "ωB97M-V": 20.9}, {"member": "Si(NMe2)(OMe)3", "ωB97M-V": 15.7}, {"member": "Si(OMe)4", "ωB97M-V": 13.1}]}]}